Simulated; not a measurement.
{"formula": "Sr2Cu5Al5", "space_group": "Pmmm", "property": "electric field gradients and quadrupole couplings", "method": {"name": "r²SCAN", "program": "dft", "known_error": "In our tests on 74 crystals, 83 quadrupole couplings of various elements lay typically 10% from the measured ones, and within 25% four times in five, though small ones can be far off."}, "notes": ["The gradients are for atoms at rest. Vzz is the tensor's principal value of largest size. A coupling is the size of eQVzz/h, for the isotope's tabulated quadrupole moment Q (Stone, IAEA, INDC(NDS)-0833, 2021). A site's number counts its element's sites in the structure's order."], "caution": "Some of these results are doubtful; see the notes after them.", "structure": {"cell": {"a": 4.115, "b": 5.442, "c": 9.38}, "sites": [["Sr", "1a", 0, 0, 0], ["Sr", "1g", 0, 0.5, 0.5], ["Cu", "1d", 0.5, 0, 0.5], ["Cu", "2q", 0, 0, 0.3385], ["Cu", "2r", 0, 0.5, 0.1684], ["Al", "1f", 0.5, 0.5, 0], ["Al", "4v", 0.5, 0.249, 0.2579]], "relaxed_in": "r²SCAN", "starting_structure": "a calculated one from the Alexandria database"}, "values": {"sites": {"Sr1": {"Vzz_1e21_V_per_m2": 3.44, "asymmetry": 0.08, "isotope": "87Sr", "quadrupole_coupling_size_MHz": 25.4, "highest_NQR_line_MHz": 4.23}, "Sr2": {"Vzz_1e21_V_per_m2": 3.5, "asymmetry": 0.01, "isotope": "87Sr", "quadrupole_coupling_size_MHz": 25.8, "highest_NQR_line_MHz": 4.3}, "Cu1": {"Vzz_1e21_V_per_m2": -3.54, "asymmetry": 0.47, "Vzz_axis": "along a", "isotope": "63Cu", "quadrupole_coupling_size_MHz": 18.9, "highest_NQR_line_MHz": 9.78}, "Cu2": {"Vzz_1e21_V_per_m2": 2.07, "asymmetry": 0.76, "Vzz_axis": "along b", "isotope": "63Cu", "quadrupole_coupling_size_MHz": 11.0, "highest_NQR_line_MHz": 6.0}, "Cu3": {"Vzz_1e21_V_per_m2": -1.48, "asymmetry": 0.18, "Vzz_axis": "along a", "isotope": "63Cu", "quadrupole_coupling_size_MHz": 7.86, "highest_NQR_line_MHz": 3.95}, "Al1": {"Vzz_1e21_V_per_m2": -1.1, "asymmetry": 0.1, "isotope": "27Al", "quadrupole_coupling_size_MHz": 3.91, "highest_NQR_line_MHz": 1.17}, "Al2": {"Vzz_1e21_V_per_m2": -0.93, "asymmetry": 0.25, "isotope": "27Al", "quadrupole_coupling_size_MHz": 3.31, "highest_NQR_line_MHz": 0.979}}}, "ground_state": {"method": "r²SCAN", "program": "dft", "energy_above_hull_meV_per_atom": 48, "magnetic_order": "none"}, "notes_on_the_results": {"notes": ["At Cu1, a coarser mesh of k-points changes the gradient by 6%.", "At Cu2, a coarser mesh of k-points changes the gradient by 7%.", "At Cu3, a coarser mesh of k-points changes the gradient by 7%.", "By Löwdin's projections, Cu1's d orbitals hold 9.73 electrons, and dxy + dx²−y² − (dxz + dyz)/2 − dz² is −0.03, with z along the axis of Vzz; Cu2's d orbitals hold 9.74 electrons, and dxy + dx²−y² − (dxz + dyz)/2 − dz² is −0.01, with z along the axis of Vzz; Cu3's d orbitals hold 9.72 electrons, and dxy + dx²−y² − (dxz + dyz)/2 − dz² is +0.06, with z along the axis of Vzz. These counts move charge from anions to cations, so they compare only between sites with like neighbours, and to about 0.03 electron. A positive imbalance makes Vzz more positive, but uneven p orbitals, which aren't counted, often outweigh it.", "At Sr1, Sr2, Al1 and Al2, a coarser mesh of k-points may change the gradient by up to a quarter, or by 0.04 × 10²¹ V/m² where it is small."]}, "run_times": {"this_property": ["r²SCAN single point with electric field gradients, 2 runs (12 atoms): 9 s (432 k-points) and 13 s (880 k-points) on 16 vCPUs (AMD EPYC).", "r²SCAN single point (12 atoms, 432 k-points): 10 s on 16 vCPUs (AMD EPYC).", "Together these used 8.5 vCPU-minutes."]}}